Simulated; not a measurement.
{"formula": "NaTe3", "space_group": "P-3c1", "property": "effective masses", "method": {"name": "r²SCAN+rVV10 without spin–orbit coupling or phonons, as the bare bands' conductivity masses, averaged over each edge's carriers at 300 K", "program": "The DFT code and BoltzTraP2 26.3.1", "known_error": "In our tests against HSE06 with spin–orbit coupling, r²SCAN's mean masses were 8% off for the electrons of 12 semiconductors and 13% off for the holes of nine, which were mostly too light."}, "notes": ["A carrier's mass is the harmonic mean over directions.", "The distance to the next band is the least at one k-point, among the states within 0.1 eV of the edge.", "Spin–orbit coupling on its heavy atoms can change the masses markedly.", "Coordinates of k are in the reciprocal axes of the conventional cell.", "The remaining notes are on the crystal's structure and ground state.", "Without spin–orbit coupling, a narrow gap in r²SCAN+rVV10 of a compound of Sb, Te, Hg or Tl can be too wide as well as too narrow."], "caution": "The crystal's structure or ground state is in some doubt; see the notes after the results.", "values": {"electron_mass_mₑ": 0.2, "electron_density_of_states_mass_mₑ": 1.4, "effective_density_of_conduction_states_at_300_K_per_cm3": 4.4e+19, "conduction_bottom_at": "near k = (0.17, 0, 0.12)", "distance_to_the_next_conduction_band_eV": 0.0, "hole_mass_mₑ": 0.77, "hole_masses_by_direction_mₑ": {"in the ab plane": 0.86, "along c": 0.63}, "hole_density_of_states_mass_mₑ": 2.1, "effective_density_of_valence_states_at_300_K_per_cm3": 7.6e+19, "valence_top_at": "M", "distance_to_the_next_valence_band_eV": 0.0}, "structure": {"cell": {"a": 8.992, "c": 21.925}, "sites": [["Na", "4c", 0, 0, 0.1237], ["Na", "4d", "1/3", "2/3", 0.0408], ["Na", "4d", "1/3", "2/3", 0.2922], ["Te", "12g", 0.0071, 0.4819, 0.3779], ["Te", "12g", 0.1345, 0.3364, 0.2069], ["Te", "12g", 0.16, 0.3299, 0.4593]], "relaxed_in": "r²SCAN+rVV10", "starting_structure": "a calculated one from the Materials Project"}, "ground_state": {"method": "r²SCAN+rVV10", "program": "dft", "energy_above_hull_meV_per_atom": 6, "magnetic_order": "none"}, "notes_on_the_results": {"notes": ["The remaining notes are on the crystal's structure and ground state.", "The crystal lies 6 meV per atom above another structure of this formula, one from the Materials Project in space group P-3c1, which starts out like this one and relaxes to a lower minimum.", "The lower structure of this formula is probably the crystal itself, calculated on other k-points, so the energy above the hull may be only their error."]}, "run_times": {"this_property": ["r²SCAN+rVV10 single point with band energies, 7 runs (48 atoms, 36 k-points): from 11 s (bands at 2 k-points) to 7.5 min (bands at 320 k-points) on 16 vCPUs, summing to 23 min.", "BoltzTraP2, band interpolation and Boltzmann transport (48 atoms, 18 bands, 551 irreducible k-points): 13 s on 4 vCPUs (Intel Xeon).", "Together these used 6.2 vCPU-hours."]}}